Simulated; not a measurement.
{"formula": "Ag2Cu3F10", "space_group": "C2/m", "property": "magnetic ground state among collinear orders", "method": {"name": "r²SCAN", "program": "dft", "known_error": "On oxides and halides that come out as metals without a U in our tests, it told rightly whether a magnet has a net moment or is an antiferromagnet in 25 of 44, and gave moments to 32 of 38 that have no magnetic order. Its competing phases and elements may have used any of our builds. Put on one zero, their energies agreed within 0.13 meV per atom in nine of ten, but about one magnetic run in fifty ended in another state."}, "notes": ["The moments are spins alone, and a site's is that within a sphere whose radius is about 0.4 of its atom's shortest bond.", "A label such as Ag1 counts that element's sites, in the structure's order.", "Without a U, r²SCAN can turn an insulating oxide or halide with moments into a metal.", "r²SCAN can give a metal moments that are too large, or that the real one lacks, and can choose the wrong order."], "caution": "Some of these results are doubtful; see the notes after them.", "structure": {"cell": {"a": 17.721, "b": 5.871, "c": 7.398, "beta": 112.03}, "sites": [["Ag", "4i", 0.1163, 0, 0.7112], ["Ag", "4i", 0.2171, 0, 0.3589], ["Cu", "4g", 0, 0.2414, 0], ["Cu", "4i", 0.3173, 0, 0.9744], ["Cu", "4i", 0.4221, 0, 0.5254], ["F", "4e", 0.25, 0.25, 0], ["F", "4h", 0, 0.2788, 0.5], ["F", "4i", 0.0114, 0, 0.1883], ["F", "4i", 0.2587, 0, 0.7125], ["F", "4i", 0.3703, 0, 0.2474], ["F", "4i", 0.4804, 0, 0.813], ["F", "8j", 0.1114, 0.2473, 0.0447], ["F", "8j", 0.148, 0.2682, 0.4677]], "relaxed_in": "r²SCAN", "starting_structure": "a calculated one from the Alexandria database"}, "values": {"magnetic_order": "ferrimagnetic", "kind_of_order_is_decided_in_this_method": true, "net_moment_μB_per_formula_unit": 1.97, "magnetisation_T": 0.13, "site_moments_μB": {"Ag1": 0.05, "Ag2": 0.12, "Cu1": 1.0, "Cu2": -0.93, "Cu3": 1.05, "F1": -0.12, "F2": 0.15, "F3": 0.17, "F4": -0.11, "F5": 0.03, "F6": 0.18, "F7": 0.05, "F8": 0.15}, "spin_polarisation_at_fermi_level_percent": -11, "list_of_orders": [{"order": "the ground state's order (spins opposed in none of the Cu1–Cu1 pairs at 2.83 Å, none of the Cu3–Cu3 pairs at 2.91 Å, all of the Cu1–Cu2 pairs at 3.50 Å, none of the Cu1–Cu3 pairs at 3.60 Å, all of the Cu2–Cu3 pairs at 3.84 Å and none of the Cu2–Cu2 pairs at 3.88 Å)", "energy_meV_per_magnetic_atom": -40}, {"order": "spins opposed in none of the Cu1–Cu1 pairs at 2.83 Å, all of the Cu3–Cu3 pairs at 2.91 Å, none of the Cu1–Cu2 pairs at 3.50 Å, none of the Cu1–Cu3 pairs at 3.60 Å, all of the Cu2–Cu3 pairs at 3.84 Å and none of the Cu2–Cu2 pairs at 3.88 Å", "energy_meV_per_magnetic_atom": -34}, {"order": "spins opposed in none of the Cu1–Cu1 pairs at 2.83 Å, all of the Cu3–Cu3 pairs at 2.91 Å, none of the Cu1–Cu2 pairs at 3.50 Å, none of the Cu1–Cu3 pairs at 3.60 Å, all of the Cu2–Cu3 pairs at 3.84 Å and all of the Cu2–Cu2 pairs at 3.88 Å", "energy_meV_per_magnetic_atom": -28}, {"order": "parallel spins", "energy_meV_per_magnetic_atom": 0}]}, "ground_state": {"method": "r²SCAN", "program": "dft", "energy_above_hull_meV_per_atom": 51}, "notes_on_the_results": {"notes": ["By their coarse meshes of k-points, the list's energies can be several meV off.", "The polarisation is averaged over about 0.1 eV, and is negative since it favours the minority spin.", "Spins are parallel out to 3.04 Å, and opposed in all of the Cu1–Cu2 pairs at 3.52 Å and in none of the Cu1–Cu3 pairs at 3.59 Å. The pairs that F bridges at over 140° are Cu–F–Cu at 3.79 Å (179°), all opposed; and Cu–F–Cu at 3.89 Å (180°), all parallel.", "This is the lowest state found from 23 collinear starts. The list's distances and energies, per Cu, are from rougher runs with fewer k-points, on the structure relaxed from parallel spins. With the two compared states relaxed and with the full k-points, this state lies 46 meV per Cu below parallel spins. The list leaves out further states, from −21 up.", "It isn't a half-metal: the minority spin has a gap of 0.18 eV, but the bands that touch have opposite spins."]}}